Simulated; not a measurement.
{"series": "AlHF* → AlF* + H*, on the clean faces of conductors", "what_changes": "the face", "about": "These values are gathered from the members' own records, and the series may have further members that aren't given here. A pair of members is compared in the methods that have both. The methods disagree on it if two put it in opposite orders, each by more than any stated margin, and it's otherwise too close to tell if one is within that margin. Signs are counted likewise. A percentage is null where the mean size is within the margin. Agreement between methods doesn't show that they're right.", "quantities": [{"quantity": "the reaction's energy, in eV", "methods_and_checks": ["Plane-wave PAW DFT. rev-vdW-DF2 made the structures and vibrations, from starts that learned potentials proposed, and r²SCAN+rVV10, optB88-vdW and RPBE are single points on those structures. optB88-vdW is close kin to rev-vdW-DF2, so their agreement shows little, and RPBE has no dispersion, so it binds large fragments too weakly. A star marks what is adsorbed. Each fragment is alone in its cell on a clean face, where a film that grows is crowded and rough. Energies are electronic, with no zero-point energy unless they say so. Against 9 binding energies of H, O and small molecules on Ru, Rh and Ir, derived from measurements, the mean absolute error was 0.33 eV (29% of the mean size) in rev-vdW-DF2, 0.49 (43%) in r²SCAN+rVV10, 0.33 (29%) in optB88-vdW and 0.29 (25%) in RPBE. In rev-vdW-DF2, all of them were too strong. RPBE's error is mostly that of NH₃ and two alkanes, which it binds too weakly or not at all. In rev-vdW-DF2, 7 differences between them of over 0.2 eV (0.61 on average) were 25% off, and 100% had the right sign. So rev-vdW-DF2 missed our pass mark (0.2 eV and 25%, with differences under 50% off and 85% right in sign). Trends between faces are barely tested. No measured case had a halogen, a precursor or a large ligand, or was on Mo or a compound. In all 26 whole reactions that were checked against tabulated enthalpies (of metal halides, carbonyls and RuO₄), all four methods put the way from the gaseous precursor to the film too far uphill, by a mean 1.6 to 1.9 eV a molecule (47% to 57% of the mean size). Their spread doesn't show this error, and how it's shared among the steps is unknown."], "members": [{"member": "Al₃Ta(110)", "rev-vdW-DF2": 0.71, "r²SCAN+rVV10": 0.84, "optB88-vdW": 0.74, "RPBE": 0.51}, {"member": "Al₃Ti(110)", "rev-vdW-DF2": 0.14, "r²SCAN+rVV10": 0.15, "optB88-vdW": 0.2, "RPBE": 0.13}, {"member": "CoAl(110)", "rev-vdW-DF2": -0.17, "r²SCAN+rVV10": -0.13, "optB88-vdW": -0.15, "RPBE": -0.15}, {"member": "D0₂₃-ZrAl₃(110)", "rev-vdW-DF2": 0.21, "r²SCAN+rVV10": 0.14, "optB88-vdW": 0.26, "RPBE": 0.09}, {"member": "Ir(111)", "note": "AlHF* is 1.43 eV higher in rev-vdW-DF2 in the lowest pose found with no bond past the usual limit.", "rev-vdW-DF2": 0.08, "r²SCAN+rVV10": 0.12, "optB88-vdW": 0.07, "RPBE": 0.09}, {"member": "IrAl(110)", "note": "AlHF* is 0.62 eV higher in rev-vdW-DF2 in the lowest pose found with no bond past the usual limit.", "rev-vdW-DF2": -0.14, "r²SCAN+rVV10": -0.1, "optB88-vdW": -0.15, "RPBE": -0.13}, {"member": "Mo(110)", "rev-vdW-DF2": -0.33, "r²SCAN+rVV10": -0.37, "optB88-vdW": -0.31, "RPBE": -0.32}, {"member": "NiAl(100)", "rev-vdW-DF2": -0.28, "r²SCAN+rVV10": -0.23, "optB88-vdW": -0.32, "RPBE": -0.34}, {"member": "NiAl(110)", "rev-vdW-DF2": -0.18, "r²SCAN+rVV10": -0.21, "optB88-vdW": -0.15, "RPBE": -0.16}, {"member": "Ni₂Al₃(10-11)", "rev-vdW-DF2": -0.19, "r²SCAN+rVV10": -0.17, "optB88-vdW": -0.22, "RPBE": -0.28}, {"member": "Pt(111)", "rev-vdW-DF2": -1.45, "r²SCAN+rVV10": -1.64, "optB88-vdW": -1.31, "RPBE": -1.37}, {"member": "Rh(111)", "note": "AlHF* is 1.21 eV higher in rev-vdW-DF2 in the lowest pose found with no bond past the usual limit.", "rev-vdW-DF2": -0.08, "r²SCAN+rVV10": -0.04, "optB88-vdW": -0.06, "RPBE": -0.06}, {"member": "RhAl(110)", "note": "AlHF* is 0.53 eV higher in rev-vdW-DF2 in the lowest pose found with no bond past the usual limit.", "rev-vdW-DF2": -0.15, "r²SCAN+rVV10": -0.12, "optB88-vdW": -0.14, "RPBE": -0.13}, {"member": "Ru(0001)", "rev-vdW-DF2": -0.08, "r²SCAN+rVV10": -0.05, "optB88-vdW": -0.05, "RPBE": -0.05}, {"member": "RuAl(100)", "rev-vdW-DF2": 0.6, "r²SCAN+rVV10": 0.84, "optB88-vdW": 0.56, "RPBE": 0.53}, {"member": "RuAl(110)", "rev-vdW-DF2": 0.06, "r²SCAN+rVV10": 0.07, "optB88-vdW": 0.08, "RPBE": 0.09}, {"member": "W(110)", "rev-vdW-DF2": -0.16, "r²SCAN+rVV10": -0.21, "optB88-vdW": -0.13, "RPBE": -0.16}, {"member": "γ-TiAl(110)", "rev-vdW-DF2": -0.39, "r²SCAN+rVV10": -0.43, "optB88-vdW": -0.33, "RPBE": -0.37}], "agreement": {"margin": 0.05, "all methods but RPBE": {"on_each_member's_sign": {"agree": 16, "disagree": 0, "too_close_to_tell": 2}, "on_each_pair's_order": {"agree": 126, "disagree": 0, "too_close_to_tell": 27}}, "all methods": {"on_each_member's_sign": {"agree": 16, "disagree": 0, "too_close_to_tell": 2}, "on_each_pair's_order": {"agree": 123, "disagree": 0, "too_close_to_tell": 30}}, "r²SCAN+rVV10 against rev-vdW-DF2": {"on_each_member's_sign": {"agree": 16, "disagree": 0, "too_close_to_tell": 2}, "on_each_pair's_order": {"agree": 128, "disagree": 0, "too_close_to_tell": 25}, "mean_difference": 0.0144, "mean_absolute_difference_as_percent_of_the_mean_size": 20.4, "mean_absolute_difference_in_changes_between_members_as_percent_of_their_mean_size": 20.5}, "optB88-vdW against rev-vdW-DF2": {"on_each_member's_sign": {"agree": 17, "disagree": 0, "too_close_to_tell": 1}, "on_each_pair's_order": {"agree": 133, "disagree": 0, "too_close_to_tell": 20}, "mean_difference": 0.0217, "mean_absolute_difference_as_percent_of_the_mean_size": 12.0, "mean_absolute_difference_in_changes_between_members_as_percent_of_their_mean_size": 10.2}, "RPBE against rev-vdW-DF2": {"on_each_member's_sign": {"agree": 17, "disagree": 0, "too_close_to_tell": 1}, "on_each_pair's_order": {"agree": 126, "disagree": 0, "too_close_to_tell": 27}, "mean_difference": -0.0156, "mean_absolute_difference_as_percent_of_the_mean_size": 15.2, "mean_absolute_difference_in_changes_between_members_as_percent_of_their_mean_size": 15.6}}}, {"quantity": "the barrier, as the rise from the reactants to the highest of them, the top and the products, in eV", "methods_and_checks": ["Plane-wave PAW DFT. rev-vdW-DF2 made the structures and vibrations, from starts that learned potentials proposed, and r²SCAN+rVV10, optB88-vdW and RPBE are single points on those structures. optB88-vdW is close kin to rev-vdW-DF2, so their agreement shows little, and RPBE has no dispersion, so it binds large fragments too weakly. A star marks what is adsorbed. Each fragment is alone in its cell on a clean face, where a film that grows is crowded and rough. Energies are electronic, with no zero-point energy unless they say so. Against 15 barriers of small molecules on Ru, Rh, Ir and NiAl, derived from measurements (three are those of functionals that match molecular beams, one of them RPBE), the mean absolute error was 0.41 eV (46% of the mean size) in rev-vdW-DF2, 0.50 (55%) in r²SCAN+rVV10, 0.35 (39%) in optB88-vdW and 0.16 (18%) in RPBE. On average rev-vdW-DF2 put the 7 from the gas 0.56 eV (77%) too low, the 5 splittings on the surface 0.29 eV (31%) too low and the 3 recombinations 0.28 eV (22%) too high. In rev-vdW-DF2, 29 differences between them of over 0.2 eV (0.87 on average) were 58% off, and 86% had the right sign. So rev-vdW-DF2 missed our pass mark (0.2 eV and 25%, with differences under 50% off and 85% right in sign). RPBE met it. Trends between faces are barely tested. No measured case had a halogen, a precursor or a large ligand, or was on Mo or a silicide. In all 26 whole reactions that were checked against tabulated enthalpies (of metal halides, carbonyls and RuO₄), all four methods put the way from the gaseous precursor to the film too far uphill, by a mean 1.6 to 1.9 eV a molecule (47% to 57% of the mean size). Their spread doesn't show this error, and how it's shared among the steps is unknown."], "members": [{"member": "Al₃Ta(110)", "note": "On a rigid slab the saddle has no imaginary mode, so its lowest one is left out of the rates.", "rev-vdW-DF2": 0.71, "r²SCAN+rVV10": 0.84, "optB88-vdW": 0.74, "RPBE": 0.51}, {"member": "Al₃Ti(110)", "rev-vdW-DF2": 0.43, "r²SCAN+rVV10": 0.47, "optB88-vdW": 0.47, "RPBE": 0.35}, {"member": "CoAl(110)", "rev-vdW-DF2": 0.01, "r²SCAN+rVV10": 0.02, "optB88-vdW": 0.02, "RPBE": 0.01}, {"member": "D0₂₃-ZrAl₃(110)", "rev-vdW-DF2": 0.36, "r²SCAN+rVV10": 0.4, "optB88-vdW": 0.39, "RPBE": 0.27}, {"member": "Ir(111)", "note": "In DFT a rough band between a minimum of the reactants and one of the products showed no saddle above both, so the top is the highest minimum on it. AlHF* is 1.43 eV higher in rev-vdW-DF2 in the lowest pose found with no bond past the usual limit.", "rev-vdW-DF2": 0.16, "r²SCAN+rVV10": 0.19, "optB88-vdW": 0.2, "RPBE": 0.19}, {"member": "IrAl(110)", "note": "The Al–H distance is already 2.12 Å in the minimum before this saddle, as such a bond is stretched in the reactant too. AlHF* is 0.62 eV higher in rev-vdW-DF2 in the lowest pose found with no bond past the usual limit.", "rev-vdW-DF2": 0.12, "r²SCAN+rVV10": 0.15, "optB88-vdW": 0.14, "RPBE": 0.13}, {"member": "Mo(110)", "rev-vdW-DF2": 0.04, "r²SCAN+rVV10": 0.05, "optB88-vdW": 0.05, "RPBE": 0.04}, {"member": "NiAl(100)", "rev-vdW-DF2": 0.38, "r²SCAN+rVV10": 0.47, "optB88-vdW": 0.38, "RPBE": 0.35}, {"member": "NiAl(110)", "rev-vdW-DF2": 0.05, "r²SCAN+rVV10": 0.06, "optB88-vdW": 0.07, "RPBE": 0.07}, {"member": "Ni₂Al₃(10-11)", "rev-vdW-DF2": 0.4, "r²SCAN+rVV10": 0.43, "optB88-vdW": 0.38, "RPBE": 0.41}, {"member": "Pt(111)", "note": "The saddle's mode hardly changes the reacting Al–H distance, so it's mainly another motion, such as a turn, a slide or an approach to the slab.", "rev-vdW-DF2": 0.07, "r²SCAN+rVV10": 0.07, "optB88-vdW": 0.08, "RPBE": 0.05}, {"member": "Rh(111)", "note": "The Al–H distance is already 2.10 Å in the minimum before this saddle, as such a bond is stretched in the reactant too. AlHF* is 1.21 eV higher in rev-vdW-DF2 in the lowest pose found with no bond past the usual limit.", "rev-vdW-DF2": 0.02, "r²SCAN+rVV10": 0.03, "optB88-vdW": 0.03, "RPBE": 0.03}, {"member": "RhAl(110)", "note": "The Al–H distance is already 2.05 Å in the minimum before this saddle, as such a bond is stretched in the reactant too. AlHF* is 0.53 eV higher in rev-vdW-DF2 in the lowest pose found with no bond past the usual limit.", "rev-vdW-DF2": 0.01, "r²SCAN+rVV10": 0.02, "optB88-vdW": 0.02, "RPBE": 0.02}, {"member": "Ru(0001)", "rev-vdW-DF2": 0.04, "r²SCAN+rVV10": 0.05, "optB88-vdW": 0.05, "RPBE": 0.05}, {"member": "RuAl(100)", "rev-vdW-DF2": 0.78, "r²SCAN+rVV10": 1.06, "optB88-vdW": 0.7, "RPBE": 0.79}, {"member": "RuAl(110)", "rev-vdW-DF2": 0.06, "r²SCAN+rVV10": 0.07, "optB88-vdW": 0.08, "RPBE": 0.09}, {"member": "W(110)", "rev-vdW-DF2": 0.06, "r²SCAN+rVV10": 0.05, "optB88-vdW": 0.09, "RPBE": 0.07}, {"member": "γ-TiAl(110)", "note": "In DFT a rough band between a minimum of the reactants and one of the products showed no saddle above both, so the top is the highest minimum on it.", "rev-vdW-DF2": 0.18, "r²SCAN+rVV10": 0.21, "optB88-vdW": 0.24, "RPBE": 0.2}], "agreement": {"margin": 0.05, "all methods but RPBE": {"on_each_member's_sign": {"agree": 11, "disagree": 0, "too_close_to_tell": 7}, "on_each_pair's_order": {"agree": 107, "disagree": 0, "too_close_to_tell": 46}}, "all methods": {"on_each_member's_sign": {"agree": 10, "disagree": 0, "too_close_to_tell": 8}, "on_each_pair's_order": {"agree": 106, "disagree": 1, "too_close_to_tell": 46}}, "r²SCAN+rVV10 against rev-vdW-DF2": {"on_each_member's_sign": {"agree": 11, "disagree": 0, "too_close_to_tell": 7}, "on_each_pair's_order": {"agree": 109, "disagree": 0, "too_close_to_tell": 44}, "mean_difference": 0.0422, "mean_absolute_difference_as_percent_of_the_mean_size": 20.1, "mean_absolute_difference_in_changes_between_members_as_percent_of_their_mean_size": 22.6}, "optB88-vdW against rev-vdW-DF2": {"on_each_member's_sign": {"agree": 12, "disagree": 0, "too_close_to_tell": 6}, "on_each_pair's_order": {"agree": 109, "disagree": 0, "too_close_to_tell": 44}, "mean_difference": 0.0139, "mean_absolute_difference_as_percent_of_the_mean_size": 11.6, "mean_absolute_difference_in_changes_between_members_as_percent_of_their_mean_size": 11.3}, "RPBE against rev-vdW-DF2": {"on_each_member's_sign": {"agree": 11, "disagree": 0, "too_close_to_tell": 7}, "on_each_pair's_order": {"agree": 108, "disagree": 0, "too_close_to_tell": 45}, "mean_difference": -0.0139, "mean_absolute_difference_as_percent_of_the_mean_size": 15.2, "mean_absolute_difference_in_changes_between_members_as_percent_of_their_mean_size": 20.4}}}]}